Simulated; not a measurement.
{"series": "SiHCl3* → SiCl3* + H* on NbSi₂(10-12)", "what_changes": "the layer that covers the face", "about": "These values are gathered from the members' own records, and the series may have further members that aren't given here. A pair of members is compared in the methods that have both. The methods disagree on it if two put it in opposite orders, each by more than any stated margin, and it's otherwise too close to tell if one is within that margin. Signs are counted likewise. A percentage is null where the mean size is within the margin. Agreement between methods doesn't show that they're right.", "quantities": [{"quantity": "the top above the free molecule, in eV", "methods_and_checks": ["Plane-wave PAW DFT. rev-vdW-DF2 made the structures and vibrations, from starts that learned potentials proposed, and r²SCAN+rVV10, optB88-vdW and RPBE are single points on those structures. optB88-vdW is close kin to rev-vdW-DF2, so their agreement shows little. RPBE has no dispersion, so it binds large fragments too weakly, to the slab and to each other. A star marks what is adsorbed. Energies are electronic, with no zero-point energy unless they say so. PET-MAD ran with D3 dispersion. A covered cell keeps its whole layer, and no barrier to getting through that is counted. Against 15 barriers of small molecules on Ru, Rh, Ir and NiAl, derived from measurements (three are those of functionals that match molecular beams, one of them RPBE), the mean absolute error was 0.41 eV (46% of the mean size) in rev-vdW-DF2, 0.50 (55%) in r²SCAN+rVV10, 0.35 (39%) in optB88-vdW and 0.16 (18%) in RPBE. On average rev-vdW-DF2 put the 7 from the gas 0.56 eV (77%) too low, the 5 splittings on the surface 0.29 eV (31%) too low and the 3 recombinations 0.28 eV (22%) too high. In rev-vdW-DF2, 29 differences between them of over 0.2 eV (0.87 on average) were 58% off, and 86% had the right sign. So rev-vdW-DF2 missed our pass mark (0.2 eV and 25%, with differences under 50% off and 85% right in sign). RPBE met it. Trends between faces are barely tested. No measured case had a halogen, a precursor or a large ligand, or was on Mo or a silicide. That check is of clean faces. Among spectators only two values were checked, water's binding among O on Ru and CO's barrier to burning among O on Rh (with 0.44 of a layer, against the measured 0.5), and the mean absolute error was 0.18 eV (20% of the mean size) in rev-vdW-DF2, 0.33 (37%) in r²SCAN+rVV10, 0.18 (21%) in optB88-vdW and 0.27 (30%) in RPBE. These are too few for a pass."], "members": [{"member": "none", "note": "The saddle's mode hardly changes the reacting Si–H distance, so it's mainly another motion, such as a turn, a slide or an approach to the slab.", "rev-vdW-DF2": -0.26, "r²SCAN+rVV10": -0.26, "optB88-vdW": -0.3, "RPBE": 0.64}, {"member": "CH3O*, 6 in the cell, or 3.9 a nm²", "note": "The saddle's mode hardly changes the reacting Si–H distance, so it's mainly another motion, such as a turn, a slide or an approach to the slab. Its own record lists doubts.", "rev-vdW-DF2": -0.27, "r²SCAN+rVV10": -0.23, "optB88-vdW": -0.4, "RPBE": 0.82}, {"member": "I*, 8 in the cell, or 5.2 a nm²", "note": "Its own record lists doubts.", "rev-vdW-DF2": 0.37, "r²SCAN+rVV10": 0.46, "optB88-vdW": 0.3, "RPBE": 1.67}, {"member": "Br*, 10 in the cell, or 6.5 a nm²", "note": "Its own record lists doubts. ", "rev-vdW-DF2": 0.98, "r²SCAN+rVV10": 1.08, "optB88-vdW": 1.0, "RPBE": 2.59}, {"member": "CH3*, 12 in the cell, or 7.8 a nm²", "note": "The saddle's mode hardly changes the reacting Si–H distance, so it's mainly another motion, such as a turn, a slide or an approach to the slab. Its own record lists doubts. ", "rev-vdW-DF2": 0.78, "r²SCAN+rVV10": 0.92, "optB88-vdW": 0.74, "RPBE": 2.15}, {"member": "Cl*, 14 in the cell, or 9.1 a nm²", "note": "Its own record lists doubts. ", "r²SCAN+rVV10": 1.51, "optB88-vdW": 1.42, "RPBE": 3.09}, {"member": "Si*, 21 in the cell, or 13.7 a nm²", "note": "Its own record lists doubts. ", "rev-vdW-DF2": 0.12, "r²SCAN+rVV10": 0.22, "optB88-vdW": 0.05, "RPBE": 1.05}, {"member": "F*, 25 in the cell, or 16.3 a nm²", "note": "Its own record lists doubts. ", "rev-vdW-DF2": 3.14, "r²SCAN+rVV10": 3.14, "optB88-vdW": 3.14, "RPBE": 4.9}]}]}